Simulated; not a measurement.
{"stack_from_the_bottom_up": "Mo(110) | 4 atomic planes of NiAl(110) | Mo(110)", "subject": "The electrical resistance and the adhesion of a thin crystalline layer between two conductors, as at the floor of a via in a chip's wiring.", "series": ["Conductors on both sides of 4 atomic planes of NiAl(110) (what changes is the conductor, and with it the match of the lattices)", "Liners between two crystals of Mo(110) (what changes is the liner, which is one sheet, a film of about 1 nm, or a few such films)"], "method": {"structure": "Plane-wave PAW r²SCAN in our DFT code, at 0 K, with a smooth cutoff centred on 480 eV and no spin–orbit coupling. The slab has 92 atoms and 44 Å², with vacuum beyond it and a dipole correction. Its crystals share one plane lattice, at which each bulk was relaxed along the normal. Each lead's outer planes keep that bulk's spacing, and the upper ones move as one block. The rest was relaxed with 18 k-points in the plane and 0.2 eV of Gaussian smearing, without spin.", "search": "The learned potentials PET-MAD-XS and PET-MAD proposed forms, in 360 relaxations and short anneals. Those varied each crystal's translation and twin, and the number of each lead's atoms at its face (by whole formula units), which come from or go to its bulk. 2 of 2 independent searches ended within 0.01 J/m² of PET-MAD's lowest. r²SCAN relaxed 3 forms, and the lowest that kept both leads' crystals whole is given, whose start PET-MAD had put 0.09 J/m² over its own. The faces, their terminations and orientation, and the repeat were chosen, and not searched. The interfaces were kept sharp, so mixing and reaction weren't tried.", "resistance": "Landauer transmission at zero bias between two semi-infinite perfect crystals, from plane-wave PAW DFT in our DFT code, in r²SCAN, PBEsol and LAK (the meta-GGA of Lebeda, Aschebrock and Kümmel), all on one structure. The junction's potential comes from a slab of 152 atoms, with about 15 Å or more of each crystal, k-points that span 38 Å or more, a Gaussian smearing of 0.1 eV and no search for lower electronic states. Each crystal's potential comes from a bulk run of its own. The plane waves fade out smoothly around 480 eV in r²SCAN, 360 eV in PBEsol and 570 eV in LAK. The conductance per area, G, is averaged over the electrons' energies at 300 K, with the atoms at rest, and is summed over 110 inequivalent k-points in r²SCAN, on a fixed mesh of 18×12. With G₁ and G₂ the perfect crystals' ballistic conductances, the specific resistance is 1/G − (1/G₁ + 1/G₂)/2, a formula that takes the arriving electrons' directions to be randomised. 1 fΩ m² is 10⁻¹⁵ Ω m².", "adhesion": "The work of adhesion parts two materials. A bare lead is left with a perfect, pure face, for which any atoms come from or go to its bulk, and a film stays on its other side. The stack has the same layers from both ends, so only its upper side was parted. Each half keeps the stack's plane lattice, and was shaken and relaxed by r²SCAN, with no search for reconstructions. The energies are single points with 40 k-points and 0.15 eV of smearing, extrapolated to none, each with a search for lower electronic states, which tries other magnetic orders in r²SCAN only. PBEsol and RPBE use r²SCAN's structures, scaled evenly to their own mean volume of the two leads."}, "checks_and_errors": {"resistance": "This method missed its lab check. On sharp joins of 27 pairs of elemental metals, the main method differed from the resistances measured in cold, mostly sputtered multilayers by a factor of 1.8 on average, with 16 too high, and several off by over threefold. A magnet counted by a quarter of the sum of its two spins' resistances. Without the 4 pairs that mix most in those samples the mean factor was 1.6. Where two pairs' measurements differ by over 75%, it ordered them rightly 83% of the time. Through a layer of h-BN it was many orders of magnitude under the one measurement, whose transferred sheet may not have been in clean contact. We found no usable measurement for a conducting liner, a residue or a compound's join. As a second code, SIESTA with TBtrans repeated 88 of our smaller junctions in PBEsol, on the same structures and by the same formula. Of those, 53 had a liner or residue, and 81 were drawn at random. It gave no result on 2 more. It hadn't finished 2 more. Our DFT code's whole resistance differed from SIESTA's by a median 1.9%, and by at most 17%.", "adhesion": "Works of adhesion missed our lab check, on 12 similar pairs, nearly all with Cu. Clean cells at 0 K differed from the measurements, most of which were made hot, by 99% of their size on average (10 too high).", "our_tests_of_these_stacks": "In 12 stacks, longer leads with refined k-points moved the resistance by under 4%, but by 9% through graphene. In eight, denser k-points moved the work by under 1%. Relaxing 4 Å more of each lead moved the work by up to 3%, and the resistance by up to 4% in six joins and by 5, 9 and 21% through three crystalline films. In 11 such stacks drawn at random, a search of twice the effort from another seed found a form over 0.01 J/m² lower once, by 0.08 J/m². The match matters more: Mo(001) | TiN(001) | Mo(001) had about three times the resistance and twice the adhesion with Mo[100] along TiN[110], atom for atom, as with their cube axes aligned, at 8:9 cells.", "limits": "The film has no vacancies or grain boundaries, and its atoms are at rest, so it lacks a real film's own resistivity, and its resistance needn't rise with its thickness. A real liner is often amorphous, off its formula or oxidised. A small repeat has no widely spaced misfit dislocations, and fixes the crystals' orientation and strain."}, "layers_in_r²SCAN": {"lower Mo": {"crystal": "bcc", "surface_cells": 6, "principal_strains_in_the_plane_percent": [1.7, 1.7], "strain_along_the_normal_percent": -1.5}, "NiAl": {"crystal": "CsCl type", "surface_cells": 4, "principal_strains_in_the_plane_percent": [-3.1, -3.1], "height_from_its_lowest_atom_to_its_highest_A": 6.25, "mean_and_largest_distance_of_an_atom_from_its_crystal's_site_A": [0.03, 0.07], "least_angle_between_its_closest_rows_and_those_of_the_crystal_below_deg": 16}, "upper Mo": {"crystal": "bcc", "surface_cells": 6, "principal_strains_in_the_plane_percent": [1.7, 1.7], "strain_along_the_normal_percent": -1.5, "least_angle_between_its_closest_rows_and_those_of_the_crystal_below_deg": 16}, "atoms_added_to_the_lower_and_the_upper_lead's_perfect_face": [0, 0]}, "resistance": {"by_method": {"r²SCAN": {"specific_resistance_fOhm_m2": 2.58, "conductance_per_fOhm_m2": 0.2885, "perfect_crystal's_ballistic_conductance_per_fOhm_m2": 1.12, "percent_of_channels_reflected": 74.4, "change_in_the_resistance_on_every_other_k_point_percent": 2.2}, "PBEsol": {"specific_resistance_fOhm_m2": 2.47, "conductance_per_fOhm_m2": 0.3007, "perfect_crystal's_ballistic_conductance_per_fOhm_m2": 1.17, "percent_of_channels_reflected": 74.2, "change_in_the_resistance_on_every_other_k_point_percent": 2.3}, "LAK": {"specific_resistance_fOhm_m2": 2.71, "conductance_per_fOhm_m2": 0.2758, "perfect_crystal's_ballistic_conductance_per_fOhm_m2": 1.09, "percent_of_channels_reflected": 74.6, "change_in_the_resistance_on_every_other_k_point_percent": 2.9}}, "range_across_methods_as_percent_of_their_mean": 9.2, "what_it_adds_to_a_via_of_10_by_10_nm_in_r²SCAN_ohm": 25.8}, "adhesion": {"NiAl | upper Mo": {"work_of_adhesion_J_m2": {"r²SCAN": 3.71, "PBEsol": 3.88, "RPBE": 3.1}, "work_functions_of_the_parted_faces_in_r²SCAN_eV": {"lower half": 4.78, "upper half": 4.44}}}, "with_copper_for_comparison": {"Cu(111) | 4 atomic planes of NiAl(110) | Cu(111)": {"specific_resistance_fOhm_m2": {"r²SCAN": 0.494, "PBEsol": 0.475, "LAK": 0.521}, "work_of_adhesion_J_m2": {"r²SCAN": 2.73, "PBEsol": 2.88, "RPBE": 2.09}}}, "bonds_and_charges_in_r²SCAN": {"lower Mo | NiAl": {"spacing_of_the_two_first_layers_A": 2.3, "their_ranges_of_heights_A": [0.03, 0.05], "pairs_of_the_two_materials": {"Mo-Al": {"shortest_A": 2.69, "within_3.19_A": {"per_nm2": 18.4, "mean_A": 2.7}}, "Mo-Ni": {"shortest_A": 2.59, "within_3.3_A": {"per_nm2": 27.6, "mean_A": 2.84}}}, "atoms_at_the_interface": {"lower Mo": {"Mo": {"atoms": 6, "mean_bader_charge_e": -0.05}}, "NiAl": {"Ni": {"atoms": 4, "mean_bader_charge_e": -1.72}, "Al": {"atoms": 4, "mean_bader_charge_e": 1.84}}}}, "NiAl | upper Mo": {"spacing_of_the_two_first_layers_A": 2.3, "their_ranges_of_heights_A": [0.05, 0.03], "pairs_of_the_two_materials": {"Al-Mo": {"shortest_A": 2.69, "within_3.19_A": {"per_nm2": 18.4, "mean_A": 2.7}}, "Ni-Mo": {"shortest_A": 2.59, "within_3.3_A": {"per_nm2": 27.6, "mean_A": 2.84}}}, "atoms_at_the_interface": {"NiAl": {"Ni": {"atoms": 4, "mean_bader_charge_e": -1.72}, "Al": {"atoms": 4, "mean_bader_charge_e": 1.84}}, "upper Mo": {"Mo": {"atoms": 6, "mean_bader_charge_e": -0.05}}}}, "the leads' deeper relaxed planes": {"lower Mo": {"Mo": {"atoms": 12, "mean_bader_charge_e": 0.01}}, "upper Mo": {"Mo": {"atoms": 12, "mean_bader_charge_e": 0.01}}}, "net_bader_charge_e_per_nm2": {"lower Mo": -0.6, "NiAl": 1.2, "upper Mo": -0.6}}, "structure": {"about": "The relaxed slab. Its first 12 atoms and its next 12 are perfect crystal, which the lower and the upper lead continue.", "cell_A": [[5.5474, 0.0, 0.0], [0.0, 7.8452, 0.0], [0.0, 0.0, 42.0]], "atoms_A": [["Mo", 0.465, 4.589, 8.695], ["Mo", 5.088, 7.204, 8.695], ["Mo", 4.164, 1.973, 8.695], ["Mo", 3.239, 4.589, 8.695], ["Mo", 2.315, 7.204, 8.695], ["Mo", 1.39, 1.973, 8.695], ["Mo", 1.39, 5.896, 6.5], ["Mo", 0.465, 0.666, 6.5], ["Mo", 5.088, 3.281, 6.5], ["Mo", 4.164, 5.896, 6.5], ["Mo", 3.239, 0.666, 6.5], ["Mo", 2.315, 3.281, 6.5], ["Mo", 0.392, 6.386, 32.631], ["Mo", 1.316, 3.771, 32.631], ["Mo", 2.241, 1.156, 32.631], ["Mo", 3.166, 6.386, 32.631], ["Mo", 4.09, 3.771, 32.631], ["Mo", 5.015, 1.156, 32.631], ["Mo", 1.316, 7.693, 34.826], ["Mo", 2.241, 5.078, 34.826], ["Mo", 3.166, 2.463, 34.826], ["Mo", 4.09, 7.693, 34.826], ["Mo", 5.015, 5.078, 34.826], ["Mo", 0.392, 2.463, 34.826], ["Ni", 4.082, 3.907, 17.541], ["Ni", 4.172, 7.775, 17.538], ["Ni", 1.308, 3.907, 17.541], ["Ni", 1.398, 7.775, 17.538], ["Al", 5.518, 5.835, 17.586], ["Al", 5.502, 1.921, 17.564], ["Al", 2.744, 5.835, 17.586], ["Al", 2.728, 1.921, 17.564], ["Ni", 4.126, 5.835, 19.643], ["Ni", 4.126, 1.9, 19.615], ["Ni", 1.352, 5.835, 19.643], ["Ni", 1.353, 1.9, 19.615], ["Al", 5.525, 7.791, 19.612], ["Al", 5.501, 3.864, 19.629], ["Al", 2.751, 7.791, 19.612], ["Al", 2.728, 3.864, 19.629], ["Ni", 4.126, 7.756, 21.68], ["Ni", 4.125, 3.846, 21.708], ["Ni", 1.352, 7.756, 21.68], ["Ni", 1.351, 3.846, 21.708], ["Al", 5.524, 1.882, 21.694], ["Al", 5.501, 5.8, 21.711], ["Al", 2.75, 1.882, 21.694], ["Al", 2.727, 5.8, 21.711], ["Ni", 4.17, 1.838, 23.781], ["Ni", 4.08, 5.816, 23.786], ["Ni", 1.396, 1.838, 23.781], ["Ni", 1.306, 5.816, 23.786], ["Al", 5.523, 3.824, 23.759], ["Al", 5.507, 7.755, 23.737], ["Al", 2.749, 3.824, 23.759], ["Al", 2.734, 7.755, 23.737], ["Mo", 3.103, 2.437, 26.063], ["Mo", 4.101, 7.694, 26.052], ["Mo", 5.063, 5.11, 26.079], ["Mo", 0.33, 2.437, 26.063], ["Mo", 1.327, 7.694, 26.052], ["Mo", 2.289, 5.11, 26.079], ["Mo", 4.089, 3.77, 28.241], ["Mo", 5.017, 1.161, 28.23], ["Mo", 0.389, 6.383, 28.235], ["Mo", 1.315, 3.77, 28.241], ["Mo", 2.243, 1.161, 28.23], ["Mo", 3.163, 6.383, 28.235], ["Mo", 5.011, 5.079, 30.427], ["Mo", 0.395, 2.462, 30.426], ["Mo", 1.316, 7.694, 30.431], ["Mo", 2.237, 5.079, 30.427], ["Mo", 3.169, 2.462, 30.426], ["Mo", 4.09, 7.694, 30.431], ["Mo", 3.189, 0.635, 15.244], ["Mo", 2.376, 3.308, 15.26], ["Mo", 1.377, 5.896, 15.272], ["Mo", 0.416, 0.635, 15.244], ["Mo", 5.149, 3.308, 15.26], ["Mo", 4.151, 5.896, 15.272], ["Mo", 2.317, 7.207, 13.089], ["Mo", 1.391, 1.974, 13.082], ["Mo", 0.462, 4.583, 13.093], ["Mo", 5.091, 7.207, 13.089], ["Mo", 4.164, 1.974, 13.082], ["Mo", 3.236, 4.583, 13.093], ["Mo", 1.39, 5.895, 10.894], ["Mo", 0.469, 0.666, 10.898], ["Mo", 5.085, 3.283, 10.899], ["Mo", 4.164, 5.895, 10.894], ["Mo", 3.242, 0.666, 10.898], ["Mo", 2.311, 3.283, 10.899]]}, "run_times": ["r²SCAN relaxation of a bulk crystal, in our DFT code, 2 runs (1 to 2 atoms): 5 to 6 s each on 8 vCPUs (AMD EPYC).", "r²SCAN relaxation of the bulk crystals on their common plane lattice, in our DFT code (2 atoms): 54 s on 16 vCPUs (Intel Xeon 6975P-C).", "search for the stack's forms with the learned potentials PET-MAD-XS and PET-MAD, 2 runs (92 atoms): 387 to 456 s each on 16 vCPUs (AMD EPYC).", "r²SCAN relaxation of the stack, in our DFT code, 3 runs (92 atoms): 863 to 1,225 s each on 16 vCPUs (AMD EPYC, Intel Xeon).", "r²SCAN single point, in our DFT code, 3 runs (30 to 92 atoms): 383 to 5,845 s each on 16 vCPUs (AMD EPYC, Intel Xeon).", "r²SCAN relaxation of one of the parted halves, in our DFT code, 2 runs (30 to 62 atoms): 36 to 139 s each on 16 vCPUs (AMD EPYC, Intel Xeon).", "PBEsol relaxation of a bulk crystal, in our DFT code (1 atoms): 5 s on 16 vCPUs (AMD EPYC).", "PBEsol single point, in our DFT code, 3 runs (30 to 92 atoms): 265 to 1,817 s each on 16 vCPUs (AMD EPYC, Intel Xeon).", "RPBE relaxation of a bulk crystal, in our DFT code (1 atoms): 4 s on 16 vCPUs (AMD EPYC).", "RPBE single point, in our DFT code, 3 runs (30 to 92 atoms): 281 to 1,183 s each on 16 vCPUs (AMD EPYC).", "r²SCAN transmission in our DFT code (152 atoms): 767 s on 32 vCPUs (AMD EPYC).", "PBEsol transmission in our DFT code (152 atoms): 773 s on 32 vCPUs (Intel Xeon).", "LAK transmission in our DFT code (152 atoms): 2,651 s on 32 vCPUs (Intel Xeon)."]}